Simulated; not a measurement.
{"formula": "Ti5WZn2", "space_group": "I4/mmm", "property": "relaxed structure and formation energy", "method": {"name": "r²SCAN", "program": "dft", "known_error": "On alloys and other crystals with few anions or none in our tests, it missed measured formation enthalpies by 0.05 eV per atom and volumes by 1.5% on average. Its competing phases and elements may have used any of our builds. Put on one zero, their energies agreed within 0.13 meV per atom in nine of ten, but about one magnetic run in fifty ended in another state."}, "notes": ["A learned potential took the relaxation's first steps, and DFT finished it. No distortion of lower symmetry was looked for, except any that an order of spins or orbitals brings, so the crystal may be unstable against one.", "The values with spin–orbit coupling rest on a further run, with no atom moved and the spins started along c. All the others leave it out.", "The hull is built from a list of measured and predicted phases of these elements, in the same method. Most of those were relaxed by a learned potential and then loosely by DFT, which in a few left the potential's cell as it was.", "In our tests the cohesive energies of 22 transition metals missed by 0.4 eV per atom on average, and a compound carries its elements' errors in proportion.", "The states at the Fermi level are averaged over about 0.1 eV.", "A label such as Ti1 counts that element's sites, in the structure's order.", "The formation energy is relative to ω-Ti (lower in r²SCAN than its usual form), bcc W and hcp Zn.", "Our list of phases has no other structure of this formula, so none was compared.", "r²SCAN can give a metal moments that are too large, or that the real one lacks, and can choose the wrong order."], "caution": "Some of these results are doubtful; see the notes after them.", "values": {"formation_energy_eV_per_atom": -0.111, "energy_above_hull_meV_per_atom": 37, "cohesive_energy_eV_per_atom": 4.4, "band_gap_eV": 0.0, "states_at_fermi_level_per_eV_per_atom": 0.93, "unenhanced_sommerfeld_coefficient_mJ_per_K2_per_mol_of_atoms": 2.2, "density_g_per_cm3": 7.16, "volume_Å3_per_atom": 16.06, "magnetic_order": "ferromagnetic", "kind_of_order_is_decided_in_this_method": false, "net_moment_μB_per_formula_unit": 2.8, "formation_energy_with_spin_orbit_eV_per_atom": -0.107, "band_gap_with_spin_orbit_eV": 0.0, "states_at_fermi_level_with_spin_orbit_per_eV_per_atom": 0.94, "dimensions_of_bonding": 3, "is_polar": false, "nearest_neighbours_Å": {"Ti–Ti": 2.75, "Ti–W": 2.75, "Ti–Zn": 2.76}, "neighbours": {"Ti1": "8 Ti at 2.75 Å, 2 Zn at 3.08 Å and 4 W at 3.23 Å", "Ti2": "8 Ti at 2.75 to 3.23 Å, 2 W at 2.75 Å and 4 Zn at 2.76 Å", "W": "12 Ti (8 at 2.75 and 4 at 3.23 Å) and 2 Zn at 3.08 Å", "Zn": "9 Ti (8 at 2.76 and 1 at 3.08 Å), 1 W at 3.08 Å and 4 Zn at 3.23 Å"}, "lowest_mixture_of_other_formulas": [{"formula": "Ti2Zn", "space_group": "I4/mmm", "share_of_atoms": 0.75, "formation_energy_eV_per_atom": -0.18, "structure_is_from": "the Materials Project"}, {"formula": "TiW4", "space_group": "R-3m", "share_of_atoms": 0.156, "formation_energy_eV_per_atom": -0.085, "structure_is_from": "our own calculations"}, {"formula": "Ti", "share_of_atoms": 0.094}], "energy_above_that_mixture_meV_per_atom": 37}, "structure": {"cell": {"a": 4.565, "c": 12.328}, "sites": [["Ti", "2a", 0, 0, 0], ["Ti", "8g", 0, 0.5, 0.1239], ["W", "2b", 0, 0, 0.5], ["Zn", "4e", 0, 0, 0.25]], "relaxed_in": "r²SCAN", "before_relaxation": {"source": "a calculated one from the Alexandria database", "space_group": "I4/mmm", "cell": {"a": 4.569, "c": 12.376}, "sites": [["Ti", "2a", 0, 0, 0], ["Ti", "8g", 0, 0.5, 0.1221], ["W", "2b", 0, 0, 0.5], ["Zn", "4e", 0, 0, 0.2488]]}}, "notes_on_the_results": {"notes": ["The magnetic order is undecided, since the lowest states are too close to rank with confidence."]}, "run_times": {"relaxation_and_ground_state": ["The learned potential PET-MAD, first guess at the structure, which DFT may not use (8 atoms): 8 s on 4 vCPUs (Intel Xeon).", "r²SCAN single point, 9 runs: from 6 s (8 atoms, 75 k-points, spin-polarised) to 28 s (8 atoms, 800 k-points, spin-polarised) on 4 vCPUs (AMD EPYC), summing to 2.3 min.", "r²SCAN single point, 6 runs (spin-polarised): from 9 s (16 atoms, 128 k-points, light settings) to 2.2 min (32 atoms, 256 k-points) on 16 vCPUs (AMD EPYC), summing to 4.8 min.", "r²SCAN relaxation, 2 runs (spin-polarised): 11 s (8 atoms, 288 k-points, 6 steps) and 2.3 min (32 atoms, 90 k-points, 5 steps) on 16 vCPUs (AMD EPYC).", "r²SCAN single point with band energies (8 atoms, 1,024 k-points, bands at 153 k-points, spin-polarised): 16 s on 16 vCPUs (AMD EPYC).", "r²SCAN single point with density of states (8 atoms, 147 k-points, 1,176-point k-mesh for the density of states, spin-polarised): 11 s on 16 vCPUs (Intel Xeon).", "r²SCAN+SOC single point with density of states (8 atoms, 147 k-points, 1,176-point k-mesh for the density of states): 20 s on 16 vCPUs (AMD EPYC).", "Together these used 2.3 vCPU-hours."]}}